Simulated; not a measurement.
{"formula": "Sc6Sb2P", "space_group": "P-62m", "property": "Bader charges", "method": {"name": "r²SCAN, with Bader's analysis of the density", "program": "our DFT code", "known_error": "In our tests on over 100 crystals, our DFT code's and VASP's mean charges of an element differed by 0.01 e in the median, and by about 0.3 e at most, in perchlorates, where our DFT code's match a calculation with all the electrons."}, "notes": ["Sites are numbered by element in the order of the structure's list, and are given only where an element's atoms differ by 0.05 e or more.", "A Bader charge is not an oxidation state: in a salt it's usually smaller, and in an alloy it also counts how the atoms share the space.", "Our own script averages the atoms' charges, and gives any maximum of the density on a bond between two like atoms of a non-metal or metalloid to those atoms.", "Electrons between the atoms, as in an electride, count as an atom's unless the density has a maximum there.", "The values leave out spin–orbit coupling."], "caution": "The crystal's structure or ground state is in some doubt; see the notes after the results.", "values": {"mean_charges_e": {"Sc": 1.2, "Sb": -2.28, "P": -2.63}, "charges_of_unlike_sites_e": {"Sc1": 1.12, "Sc2": 1.28}, "mean_basin_volumes_Å3": {"Sc": 14.3, "Sb": 38.6, "P": 30.7}}, "structure": {"cell": {"a": 7.556, "c": 3.918}, "sites": [["Sc", "3f", 0.2415, 0, 0], ["Sc", "3g", 0.606, 0, 0.5], ["Sb", "2c", "1/3", "2/3", 0], ["P", "1b", 0, 0, 0.5]], "relaxed_in": "r²SCAN", "starting_structure": "a calculated one from the Alexandria database"}, "ground_state": {"method": "r²SCAN", "program": "our DFT code", "energy_above_hull_meV_per_atom": 27, "magnetic_order": "ferromagnetic", "kind_of_order_is_decided_in_this_method": false}, "notes_on_the_results": {"notes": ["The remaining notes are on the crystal's structure and ground state.", "The magnetic order is undecided, since the lowest states are too close to rank with confidence. DFT often gives a metal weak moments that the real one lacks, so this one's may not be real.", "In its magnetic order, a distortion shifts atoms by up to 0.02 Å, which is averaged out in the structure that is given."]}, "run_times": {"this_property": ["Our DFT code, r²SCAN single point with Bader charges (9 atoms, 624 k-points, spin-polarised): 87 s on 16 vCPUs (AMD EPYC)."]}}